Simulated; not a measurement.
{"formula": "Ca2Mg5Ag3", "space_group": "Cmc2_1", "property": "electric field gradients and quadrupole couplings", "method": {"name": "r²SCAN", "program": "dft", "known_error": "In our tests on 74 crystals, 83 quadrupole couplings of various elements lay typically 10% from the measured ones, and within 25% four times in five, though small ones can be far off."}, "notes": ["The gradients are for atoms at rest. Vzz is the tensor's principal value of largest size. A coupling is the size of eQVzz/h, for the isotope's tabulated quadrupole moment Q (Stone, IAEA, INDC(NDS)-0833, 2021). A site's number counts its element's sites in the structure's order."], "caution": "Some of these results are doubtful; see the notes after them.", "structure": {"cell": {"a": 4.549, "b": 27.484, "c": 7.497}, "sites": [["Ca", "4a", 0, 0.0241, 0], ["Ca", "4a", 0, 0.3239, 0.0721], ["Mg", "4a", 0, 0.0975, 0.3771], ["Mg", "4a", 0, 0.2086, 0.27], ["Mg", "4a", 0, 0.2086, 0.8787], ["Mg", "4a", 0, 0.3697, 0.5461], ["Mg", "4a", 0, 0.4436, 0.1733], ["Ag", "4a", 0, 0.1133, 0.7573], ["Ag", "4a", 0, 0.2655, 0.5749], ["Ag", "4a", 0, 0.4564, 0.7911]], "relaxed_in": "r²SCAN", "starting_structure": "a calculated one from the Alexandria database"}, "values": {"sites": {"Ca1": {"Vzz_1e21_V_per_m2": 1.06, "asymmetry": 0.93, "isotope": "43Ca", "quadrupole_coupling_size_MHz": 1.05, "highest_NQR_line_MHz": 0.204}, "Ca2": {"Vzz_1e21_V_per_m2": 2.1, "asymmetry": 0.67, "isotope": "43Ca", "quadrupole_coupling_size_MHz": 2.07, "highest_NQR_line_MHz": 0.422}, "Mg1": {"Vzz_1e21_V_per_m2": 0.55, "asymmetry": 0.84, "Vzz_axis": "at 81° to its shortest bond (to Ag)", "isotope": "25Mg", "quadrupole_coupling_size_MHz": 2.63, "highest_NQR_line_MHz": 0.715}, "Mg2": {"Vzz_1e21_V_per_m2": 0.55, "asymmetry": 0.99, "isotope": "25Mg", "quadrupole_coupling_size_MHz": 2.66, "highest_NQR_line_MHz": 0.704}, "Mg3": {"Vzz_1e21_V_per_m2": -0.51, "asymmetry": 0.17, "Vzz_axis": "at 66° to its shortest bond (to Ag)", "isotope": "25Mg", "quadrupole_coupling_size_MHz": 2.46, "highest_NQR_line_MHz": 0.733}, "Mg4": {"Vzz_1e21_V_per_m2": 0.73, "asymmetry": 0.76, "Vzz_axis": "along a", "isotope": "25Mg", "quadrupole_coupling_size_MHz": 3.51, "highest_NQR_line_MHz": 0.967}, "Mg5": {"Vzz_1e21_V_per_m2": -0.39, "asymmetry": 0.92, "Vzz_axis": "at 55° to its shortest bond (to Ag)", "isotope": "25Mg", "quadrupole_coupling_size_MHz": 1.86, "highest_NQR_line_MHz": 0.498}, "Ag1": {"Vzz_1e21_V_per_m2": 5.02, "asymmetry": 0.49}, "Ag2": {"Vzz_1e21_V_per_m2": null}, "Ag3": {"Vzz_1e21_V_per_m2": -2.84, "asymmetry": 0.79}}}, "ground_state": {"method": "r²SCAN", "program": "dft", "energy_above_hull_meV_per_atom": 34, "magnetic_order": "none"}, "notes_on_the_results": {"notes": ["In 10²¹ V/m², Vzz comes out as −1.57 (asymmetry 0.75) at Ag2. That isn't given as a value, since it changes much with the k-points.", "At Mg2, a coarser mesh of k-points changes the gradient by 6%.", "At Mg3, a coarser mesh of k-points changes the gradient by 8%.", "At Ca1, Ca2, Ag1 and Ag3, a coarser mesh of k-points may change the gradient by up to a quarter, or by 0.04 × 10²¹ V/m² where it is small.", "Where the asymmetry is near 1, Vzz's sign and axis say little."]}, "run_times": {"this_property": ["r²SCAN single point with electric field gradients, 2 runs (20 atoms): 21 s (288 k-points) and 1.8 min (450 k-points) on 16 vCPUs."]}}